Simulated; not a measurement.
{"formula": "Fe2Ga2S5", "space_group": "P6_3/mmc", "property": "orbital make-up of the electronic states", "method": {"name": "r²SCAN+rVV10, with Löwdin's projections of the states", "program": "our DFT code", "known_error": "In our tests on 61 crystals, our DFT code and VASP agreed within 0.05 eV on a centre and 1 point on a share nine times in ten, but another choice of orbitals often changes a share by 10 to 60% of itself, and typically moves a centre by 0.1 eV, or by 0.3 for an early metal's d and 0.7 for a metal's p."}, "notes": ["Our DFT code projects the states on free atoms' orbitals, made orthogonal by Löwdin's method, and our own script averages over energy, so counts and shares are approximate.", "A shell's centre is the mean energy of the middle 80% of its filled states, over all its element's atoms, and its marks are the means around their 10% and 90% points. Its count includes its share of the bonds, so a formally empty shell has one too.", "Energies are from the Fermi level, and states are counted down to −12 eV, or −17 for Ga 4s, Ga 4p and S 3p. A shell may have gaps between its marks, so its centre is a mean and needn't be a level. Weight in a distant band can pull a mark far out, and the centre too.", "Densities of states are of both spins, and are converged to about 5%, except beside narrow peaks and in dips. Those at the Fermi level are averaged over about 0.1 eV, so beside a steep edge they take in its tail.", "The rest of the states lies in shells that aren't named, such as most elements' outer s, or in no orbital, as between the atoms. Most metals' empty p shells aren't projected on, so their neighbours' counts and shares take in part of that weight.", "The remaining notes are on the crystal's structure and ground state.", "Without a U, r²SCAN+rVV10 can turn an insulating sulfide or selenide with moments into a metal, as r²SCAN did GaV₄S₈ in our tests, though most such metals had no gap in HSE06 either.", "r²SCAN+rVV10 can give a metal moments that are too large, or that the real one lacks, and can choose the wrong order."], "caution": "The crystal's structure or ground state is in some doubt; see the notes after the results.", "structure": {"cell": {"a": 3.638, "c": 29.57}, "sites": [["Fe", "4e", 0, 0, 0.2063], ["Ga", "4f", "1/3", "2/3", 0.5881], ["S", "2c", "1/3", "2/3", 0.25], ["S", "4f", "1/3", "2/3", 0.0537], ["S", "4f", "1/3", "2/3", 0.6624]], "relaxed_in": "r²SCAN+rVV10", "starting_structure": "a calculated one from the Materials Project"}, "values": {"filled_shells": {"Fe 3d": {"electrons_per_atom": 6.4, "centre_eV": -3.56, "lower_mark_eV": -5.7, "upper_mark_eV": -0.9}, "Ga 4s": {"electrons_per_atom": 1.0, "centre_eV": -9.44, "lower_mark_eV": -15.5, "upper_mark_eV": -5.7}, "Ga 4p": {"electrons_per_atom": 1.6, "centre_eV": null, "lower_mark_eV": null, "upper_mark_eV": -3.9}, "S 3p": {"electrons_per_atom": 4.7, "centre_eV": -4.67, "lower_mark_eV": -7.4, "upper_mark_eV": -2.2}}, "states_at_the_fermi_level_per_eV_per_atom": 0.56, "mean_states_per_eV_per_atom_in_ranges_from_the_fermi_level": {"−1.5 to 0 eV": 0.29, "−0.3 to 0 eV": 0.23, "0 to 0.3 eV": 0.37, "0 to 1.5 eV": 0.43}, "shares_at_the_fermi_level_percent": {"Fe 3d": 82, "S 3p": 10, "Ga 4s": 2, "Ga 4p": 1, "the rest": 5}, "states_at_the_fermi_level_per_eV_per_atom_of_its_element": {"Fe 3d": 2.07, "Ga 4s": 0.048, "Ga 4p": 0.029, "S 3p": 0.1}}, "ground_state": {"method": "r²SCAN+rVV10", "program": "our DFT code", "energy_above_hull_meV_per_atom": 41, "magnetic_order": "antiferromagnetic", "kind_of_order_is_decided_in_this_method": false}, "notes_on_the_results": {"notes": ["Part of Ga 4p lies far down, among the s bands, which pull its lower mark down to −14.9 eV, and can pull its centre too, which comes out at −7.99 eV, so neither is given as a value.", "Within 1.5 eV of the Fermi level the density of states, per eV and atom and averaged over about 0.1 eV, is highest (0.87) at the upper end of that range. Within 1.5 eV of the Fermi level it is lowest (0.076) at −0.70 eV.", "The remaining notes are on the crystal's structure and ground state.", "The magnetic order is undecided, since the states that were compared may fill their orbitals differently.", "In its magnetic order, a distortion strains the crystal by up to 0.9% and shifts atoms by up to 0.10 Å, which is averaged out in the structure that is given."]}, "run_times": {"this_property": ["Our DFT code, r²SCAN+rVV10 single point with density of states (36 atoms, 180 k-points, 594-point k-mesh for the density of states, spin-polarised): 6.8 min on 16 vCPUs (AMD EPYC)."]}}